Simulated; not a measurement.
{"formula": "DyAl3Cl12", "space_group": "P3_112", "property": "surface energy and band edges", "of": {"face": "(1 0 -1 0)", "terminations": ["2 Cl, with 2 Al at 2.07 Å, 4 Cl at 2.84 Å, 2 Cl at 3.05 Å, Dy (out of DyCl2) at 4.30 Å and 4 Cl at 5.73 Å beneath it as cut", "2 Cl, with 2 Cl (out of DyCl2) at 0.18 Å, 2 Al at 1.10 Å, 2 Cl at 2.00 Å, 2 Cl at 3.03 Å, 2 Cl at 3.58 Å and Dy2Cl6 at 4.62 Å beneath it as cut"]}, "method": {"name": "r²SCAN+rVV10 on a slab, with HSE06 for the band edges that are marked so", "program": "our DFT code", "known_error": "In our tests on ten faces, ionisation energies were on average 0.4 eV off in HSE06 and 0.8 in r²SCAN, and up to 1.1 and 1.7 too low (MgO), and seven faces' affinities 0.3 and 0.4 eV off on average, and up to 0.9 and 1.2; the surface energy is untested."}, "notes": ["The band edges are the crystal's own, and leave out the face's states in the gap, which either side may hold.", "Layers, chains or molecules can stay where the learned potential left them, with forces under the limit, so the outer atoms' moves are unsure.", "The cut isn't flat, but goes round some atoms.", "The cut breaks no bond between nearest neighbours.", "The slab's two sides differ, so its energy and stress are their means, and any pair of numbers is in the order of the terminations.", "The band edges leave out the 4f levels of Dy, which may really lie in the gap and set the ionisation energy or the affinity.", "The slab is bare and stoichiometric. A learned potential (PET-OMat) chose its cut and starting positions, from which r²SCAN+rVV10 relaxed it, with its middle held. A reconstruction may have been missed.", "The remaining notes are on the crystal's structure and ground state.", "Dy is calculated as trivalent, with its 4f electrons held in the core, so their moment and levels are left out. Its PAW file is pslibrary's, regenerated with an added f projector that was set by agreement with VASP.", "The gap in r²SCAN+rVV10 is usually too narrow, but the 4f levels that are left out, above all Pr's and Tb's, can really lie inside a wide gap, and make the real one narrower still."], "structure": {"cell": {"a": 10.331, "c": 15.305}, "sites": [["Dy", "3a", 0.1689, 0.8311, "1/3"], ["Al", "3b", 0.9286, 0.0714, "5/6"], ["Al", "6c", 0.0305, 0.4434, 0.2653], ["Cl", "6c", 0.0092, 0.1754, 0.5147], ["Cl", "6c", 0.0208, 0.4775, 0.6087], ["Cl", "6c", 0.1589, 0.3401, 0.2846], ["Cl", "6c", 0.1616, 0.5028, 0.8041], ["Cl", "6c", 0.2796, 0.1297, 0.3849], ["Cl", "6c", 0.5007, 0.1808, 0.8753]], "relaxed_in": "r²SCAN+rVV10", "starting_structure": "a measured one from the Crystallography Open Database", "slab": {"atoms": 144, "thickness_A": 26.8, "surface_cell": {"a": 10.33, "b": 15.3, "gamma": 90.0}}}, "values": {"mean_surface_energy_J_per_m2": 0.11, "ionisation_energy_eV": [8.88, 8.7], "electron_affinity_eV": [4.15, 3.97], "ionisation_energy_hse06_eV": [9.51, 9.33], "electron_affinity_hse06_eV": [3.8, 3.63], "filled_surface_states_above_valence_top_eV": 0.57, "mean_tensile_surface_stress_averaged_over_directions_N_per_m": 0.0, "outer_atoms_move_out_from_slab_middle_A": [{"Cl": 0.01}, {"Cl": 0.12}]}, "ground_state": {"method": "r²SCAN+rVV10", "program": "our DFT code", "energy_above_hull_meV_per_atom": 39, "magnetic_order_without_4f_moments": "none"}, "notes_on_the_results": {"notes": ["The remaining notes are on the crystal's structure and ground state.", "Its volume ends 5% smaller than in the measured structure from which it began. The calculation leaves out thermal and zero-point expansion."]}, "run_times": {"this_property": ["The learned potential PET-OMat, first guess at the structure, which DFT may not use (48 atoms): 19 s on 4 vCPUs (AMD EPYC).", "The learned potential PET-OMat, screening and relaxations of candidate slabs, 6 runs: from 8 s (at most 128 atoms) to 8.8 min (at most 200 atoms, 8 faces) on 16 vCPUs, summing to 26 min.", "Our DFT code, r²SCAN+rVV10 single point, 19 runs: from 13 s (48 atoms, 10 k-points) to 14 min (144 atoms, 18 k-points, cell with vacuum) on 16 vCPUs, summing to 40 min.", "Our DFT code, r²SCAN+rVV10 relaxation in a fixed cell, 6 runs (cell with vacuum): from 2.0 min (144 atoms, 4 k-points, 8 steps) to 6.1 min (96 atoms, 2 k-points, 9 steps) on 16 vCPUs, summing to 20 min.", "Our DFT code, r²SCAN+rVV10 single point with band energies, 3 runs: from 9 s (48 atoms, 2×2×2 k-mesh, bands at 1 k-point) to 9.7 min (144 atoms, 4 k-points, bands at 14 k-points, cell with vacuum) on 16 vCPUs, summing to 13 min.", "Our DFT code, HSE06 single point, 3 runs: from 94 s (48 atoms, 3 k-points) to 42 min (96 atoms, 2 k-points, cell with vacuum) on 32 vCPUs, summing to 56 min.", "Together these used 56 vCPU-hours.", "These runs were for 6 cuts of its faces together."]}}